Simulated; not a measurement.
{"formula": "ZnAu2F8", "space_group": "P2_1/c", "property": "Seebeck coefficient against doping and temperature", "of": {"carriers": "electrons"}, "method": {"name": "Boltzmann equation at a constant relaxation time, on r²SCAN's bands with spin–orbit coupling", "program": "The DFT code and BoltzTraP2 26.3.1", "known_error": "In our only tests with gaps over 1 eV in r²SCAN, on three oxides and TiCoSb, whose gaps reach 2.2 eV, it fell short of all 14 measured coefficients, typically by a third. Our checks add no k-points between the lines that a note describes, so a value can occasionally be off by several times what they show, above all where many bands cross near an edge, as in a supercell."}, "notes": ["Each mass is that of one parabolic band with as many electrons and the same conductivity or Seebeck coefficient.", "While one sign of carrier conducts, the coefficient depends on how the relaxation time changes with energy, and not on its length. The second set of values has scattering in proportion to the density of states, which in doped crystals missed measurements by more, nearly always falling short, and sometimes had the wrong sign.", "Doping only moves the Fermi level in the static crystal's bands, which is crude at 10²¹ per cm³. Phonon drag and polarons are left out, and whether the crystal can be so doped or so heated isn't calculated.", "The remaining notes are on the crystal's structure and ground state.", "In our tests on compounds of Rh, Ir, Pd, Pt or Au with oxygen or a halogen, the gap in r²SCAN was typically 30 to 50% narrower than HSE06's, which may itself be too wide."], "caution": "Some of these results are doubtful; see the notes after them.", "structure": {"cell": {"a": 5.517, "b": 5.509, "c": 10.777, "beta": 109.73}, "sites": [["Zn", "2a", 0, 0, 0], ["Au", "4e", 0.3673, 0.2057, 0.3367], ["F", "4e", 0.0674, 0.1004, 0.1914], ["F", "4e", 0.1657, 0.2052, 0.4561], ["F", "4e", 0.329, 0.6902, 0.5199], ["F", "4e", 0.4357, 0.7006, 0.2783]], "relaxed_in": "r²SCAN", "starting_structure": "a measured one from the Crystallography Open Database"}, "values": {"net_doping_per_cm3": [1e+18, 1e+19, 1e+20, 1e+21], "seebeck_coefficient_microvolt_per_K": {"300 K": [-670, -472, -278, -105], "600 K": [-747, -548, -351, -157], "900 K": [-780, -581, -383, -185]}, "seebeck_coefficient_with_scattering_by_density_of_states_microvolt_per_K": {"300 K": [-604, -407, -220, -85], "600 K": [-706, -508, -312, -131], "900 K": [-748, -549, -352, -158]}, "seebeck_coefficient_by_axis_microvolt_per_K": {"best conducting": {"300 K": [-673, -475, -282, -107], "600 K": [-749, -551, -353, -159], "900 K": [-782, -583, -385, -186]}, "second": {"300 K": [-666, -468, -275, -102], "600 K": [-742, -544, -346, -153], "900 K": [-776, -577, -379, -181]}, "third": {"300 K": [-598, -400, -208, -57], "600 K": [-692, -493, -298, -125], "900 K": [-753, -554, -358, -176]}}, "conductivity_over_relaxation_time_1e18_per_ohm_m_s": {"300 K": [0.016, 0.16, 1.6, 16], "600 K": [0.015, 0.15, 1.5, 14], "900 K": [0.013, 0.13, 1.3, 12]}, "conductivity_over_relaxation_time_by_axis_1e18_per_ohm_m_s": {"best conducting": {"300 K": [0.032, 0.32, 3.2, 32], "600 K": [0.031, 0.31, 3.1, 30], "900 K": [0.028, 0.28, 2.7, 26]}, "second": {"300 K": [0.016, 0.16, 1.5, 14], "600 K": [0.014, 0.14, 1.4, 13], "900 K": [0.012, 0.12, 1.2, 11]}, "third": {"300 K": [0.0007, 0.007, 0.062, 0.31], "600 K": [0.00038, 0.0038, 0.036, 0.26], "900 K": [0.00028, 0.0028, 0.027, 0.23]}}, "fermi_level_above_the_conduction_band_bottom_eV": {"300 K": [-0.13, -0.07, -0.01, 0.09], "600 K": [-0.32, -0.2, -0.08, 0.07], "900 K": [-0.53, -0.36, -0.17, 0.03]}, "conductivity_mass_in_electron_masses": {"300 K": [1.7, 1.7, 1.7, 1.8], "600 K": [1.9, 1.9, 1.9, 2.0], "900 K": [2.1, 2.1, 2.1, 2.3]}, "seebeck_mass_in_electron_masses": {"300 K": [3.9, 3.9, 4.0, 3.8], "600 K": [3.6, 3.6, 3.5, 3.3], "900 K": [3.1, 3.1, 3.0, 2.8]}, "highest_power_factor_over_relaxation_time_1e10_W_per_m_K2_s": {"300 K": 19, "600 K": 36, "900 K": 43}, "doping_at_that_power_factor_per_cm3": {"300 K": 5e+20, "600 K": 8e+20, "900 K": 1e+21}, "seebeck_coefficient_at_that_power_factor_microvolt_per_K": {"300 K": -149, "600 K": -173, "900 K": -185}, "gap_of_these_bands_eV": 2.22}, "ground_state": {"method": "r²SCAN", "program": "dft", "energy_above_hull_meV_per_atom": 0, "magnetic_order": "none"}, "notes_on_the_results": {"notes": ["The bands have a gap of 2.22 eV, against a gap of 2.31 eV without spin–orbit coupling.", "Within 0.3 eV of their bottom, the conduction bands have minima at the zone-boundary point k = (0.5, 0, 0) (one valley) and at the zone-boundary point k = (0.5, 0.5, 0) (one valley, 0.04 eV higher). Here k is in the reciprocal axes of the conventional cell. Valleys with a barrier of under 15 meV between them count as one. Where two bands cross, the interpolation can make the crossing look like a valley.", "The sums count the calculated bands' states within 1.2 eV of the band edges, with BoltzTraP2's limit on the Fermi function's argument (fd._FD_XMAX) set to 60. For the second set, our script finds the mean squared velocity at each energy in bins of 0.005 meV, on up to eight randomly shifted k-meshes.", "BoltzTraP2 interpolated the bands from 930 k-points that symmetry leaves distinct, and misses further points near the edges by about 1 meV. The crystal's lattice planes lie up to 10.1 Å apart, so each k-point near a band edge was put on a line of 16 across the zone, at right angles to those planes. As a check, the sums were repeated with lines of half as many, and with a Fourier series that is smoother from one line to the next, each time with other random shifts. That changes the given tables of Seebeck coefficients and conductivities by 2% or less, with a coefficient's size taken as at least 86 μV/K and at most 500.", "The values without an axis are for grains of all orientations side by side. In so low a symmetry the axes are the conductivity's principal ones, which are found anew at each doping and temperature. It can conduct under 5% as well along the third as it does at best, so the coefficient there is of little use.", "The highest power factor is sought among the dopings of 10¹⁷ to 10²¹ per cm³ that give the coefficient the carriers' own sign, and leave the Fermi level within 0.5 eV of the gap. At 900 K it is still rising at one of those limits.", "The remaining notes are on the crystal's structure and ground state.", "Learned potentials relaxed some other structures of this formula and put them higher, and DFT didn't calculate them, so one may still be lower."]}, "run_times": {"this_property": ["r²SCAN+SOC single point with band energies, 2 runs (22 atoms, 36 k-points): 34 s (bands at 45 k-points) and 90 s (bands at 181 k-points) on 16 vCPUs (AMD EPYC).", "r²SCAN+SOC single point with band energies, 4 runs (22 atoms, 36 k-points): from 95 s to 3.7 min (both of those: bands at 187 k-points) on 16 vCPUs (Intel Xeon), summing to 9.4 min.", "BoltzTraP2, band interpolation and Boltzmann transport, 3 runs (22 atoms, 16 bands): from 11 s (474 irreducible k-points) to 19 s (930 irreducible k-points) on 4 vCPUs (AMD EPYC), summing to 46 s.", "BoltzTraP2, band interpolation and search for valleys (22 atoms, 16 bands, 186 irreducible k-points): 2 s on 4 vCPUs (Intel Xeon).", "Together these used 3.1 vCPU-hours."]}}